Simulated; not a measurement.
{"formula": "LiTlCaO3", "space_group": "P2_1/m", "property": "band gap", "method": {"name": "HSE06, without phonons or spin–orbit coupling, but for the values that name the coupling", "program": "dft", "known_error": "In our tests on 150 semiconductors to which it gave 1 to 4 eV, HSE06 missed the measured gap by 0.3 eV on average, and was up to about 1 eV too narrow in ionic ones."}, "notes": ["The change that spin–orbit coupling makes to the gap is from HSE06 made self-consistent with it.", "Coordinates of k are in the reciprocal axes of the conventional cell."], "values": {"band_gap_eV": 2.36, "gap_type": "indirect", "valence_top_at": "zone-boundary point k = (0.5, 0, −0.5)", "conduction_bottom_at": "Γ", "least_direct_gap_eV": 2.7, "least_direct_gap_at": "Γ", "band_gap_with_spin_orbit_eV": 2.36, "least_direct_gap_with_spin_orbit_eV": 2.7}, "structure": {"cell": {"a": 6.882, "b": 3.317, "c": 6.861, "beta": 101.34}, "sites": [["Li", "2e", 0.0874, 0.25, 0.0895], ["Tl", "2e", 0.6851, 0.25, 0.6584], ["Ca", "2e", 0.7106, 0.25, 0.1711], ["O", "2e", 0.3472, 0.25, 0.584], ["O", "2e", 0.3608, 0.25, 0.1054], ["O", "2e", 0.9973, 0.25, 0.8132]], "relaxed_in": "r²SCAN", "starting_structure": "a calculated one from the Alexandria database"}, "ground_state": {"method": "r²SCAN", "program": "dft", "energy_above_hull_meV_per_atom": 79, "band_gap_eV": 1.57, "band_gap_with_spin_orbit_eV": 1.56, "magnetic_order": "none"}, "run_times": {"this_property": ["HSE06 single point with band energies, 2 runs (12 atoms): 15 s (30 k-points, bands at 1 k-point) and 31 s (72 k-points, bands at 4 k-points) on 16 vCPUs (Intel Xeon).", "HSE06+SOC single point with band energies (12 atoms, 30 k-points, bands at 1 k-point): 68 s on 16 vCPUs (Intel Xeon).", "Together these used 30 vCPU-minutes."]}}